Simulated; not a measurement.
{"series": "Exchange of H in SiH3(NMe2) with a co-reactant, in the gas", "what_changes": "the co-reactant", "about": "These values are gathered from the members' own records, and the series may have further members that aren't given here. A pair of members is compared in the methods that have both. The methods disagree on it if two put it in opposite orders, each by more than any stated margin, and it's otherwise too close to tell if one is within that margin. Signs are counted likewise. A percentage is null where the mean size is within the margin. Agreement between methods doesn't show that they're right.", "quantities": [{"quantity": "the reaction's enthalpy at 298 K, in kJ/mol", "methods_and_checks": ["Single points, in Gaussian bases, on PBE0-D3(BJ) structures, with shared vibrational and spin–orbit terms. CCSD(T) is in a triple-zeta basis, with MP2's correction to quadruple zeta. A member may never have been made. The check that follows covers only the members that are marked as within it. On 30 measured exchange enthalpies (nearly all the mean, per ligand, of replacing all of a centre's halides, methyls or hydrides with HF or water), ωB97M-V is off by a mean of 5 kJ/mol (11%), and passes the marks that were set beforehand."], "members": [{"member": "HF, which leaves F on the centre and gives H–H", "note": "It's within the check.", "ωB97M-V": -144.5, "PBE0-D3(BJ)": -134.3, "r²SCAN-D4": -149.1, "ωB97M(2)": -143.7, "CCSD(T)": -145.2}, {"member": "NH3, which leaves NH2 on the centre and gives H–H", "note": "It's within the check.", "ωB97M-V": -54.4, "PBE0-D3(BJ)": -49.8, "r²SCAN-D4": -56.8, "ωB97M(2)": -53.4, "CCSD(T)": -54.8}, {"member": "H2O, which leaves OH on the centre and gives H–H", "note": "It's within the check.", "ωB97M-V": -96.4, "PBE0-D3(BJ)": -88.7, "r²SCAN-D4": -100.2, "ωB97M(2)": -96.0, "CCSD(T)": -97.4}], "agreement": {"margin": 4.0, "all methods": {"on_each_member's_sign": {"agree": 3, "disagree": 0}, "on_each_pair's_order": {"agree": 3, "disagree": 0}}, "PBE0-D3(BJ) against ωB97M-V": {"on_each_member's_sign": {"agree": 3, "disagree": 0}, "on_each_pair's_order": {"agree": 3, "disagree": 0}, "mean_difference": 7.5, "mean_absolute_difference_as_percent_of_the_mean_size": 7.6, "mean_absolute_difference_in_changes_between_members_as_percent_of_their_mean_size": 6.2}, "r²SCAN-D4 against ωB97M-V": {"on_each_member's_sign": {"agree": 3, "disagree": 0}, "on_each_pair's_order": {"agree": 3, "disagree": 0}, "mean_difference": -3.6, "mean_absolute_difference_as_percent_of_the_mean_size": 3.7, "mean_absolute_difference_in_changes_between_members_as_percent_of_their_mean_size": 2.4}, "ωB97M(2) against ωB97M-V": {"on_each_member's_sign": {"agree": 3, "disagree": 0}, "on_each_pair's_order": {"agree": 3, "disagree": 0}, "mean_difference": 0.733, "mean_absolute_difference_as_percent_of_the_mean_size": 0.7, "mean_absolute_difference_in_changes_between_members_as_percent_of_their_mean_size": 0.7}, "CCSD(T) against ωB97M-V": {"on_each_member's_sign": {"agree": 3, "disagree": 0}, "on_each_pair's_order": {"agree": 3, "disagree": 0}, "mean_difference": -0.7, "mean_absolute_difference_as_percent_of_the_mean_size": 0.7, "mean_absolute_difference_in_changes_between_members_as_percent_of_their_mean_size": 0.7}}}, {"quantity": "the saddle point's enthalpy over the separate reactants at 298 K, in kJ/mol", "methods_and_checks": ["Single points, in Gaussian bases, on PBE0-D3(BJ) structures, with shared vibrational and spin–orbit terms. CCSD(T) is in a triple-zeta basis, with MP2's correction to quadruple zeta. A member may never have been made. The check that follows covers only the members that are marked as within it. A check on 9 measured activation energies (of β-hydride elimination from alkyls of B, Al and Ga, and of the decay of SiH4, Si2H6 and GeH4) missed its marks, as only 5 gave a saddle in PBE0. With ωB97M-V added for such saddles, 9 of the same cases give one, and ωB97M-V is off by a mean of 10 kJ/mol (6.3%), and most on Si2H6, whose saddle lies under its products. Its changes between like molecules are 83% off, and too few are clear for a verdict. Any complex of the two reactants isn't calculated here. Where a Lewis acid meets a base such as NH3 or H2O, the barrier from their complex can be higher by 100 kJ/mol or more."], "members": [{"member": "HF, which leaves F on the centre and gives H–H", "ωB97M-V": 99.2, "PBE0-D3(BJ)": 93.2, "r²SCAN-D4": 81.7, "ωB97M(2)": 105.8, "CCSD(T)": 112.0}, {"member": "NH3, which leaves NH2 on the centre and gives H–H", "ωB97M-V": 146.4, "PBE0-D3(BJ)": 130.2, "r²SCAN-D4": 129.2, "ωB97M(2)": 151.7, "CCSD(T)": 153.2}, {"member": "H2O, which leaves OH on the centre and gives H–H", "ωB97M-V": 125.8, "PBE0-D3(BJ)": 115.8, "r²SCAN-D4": 110.1, "ωB97M(2)": 131.4, "CCSD(T)": 133.9}], "agreement": {"margin": 4.0, "all methods": {"on_each_member's_sign": {"agree": 3, "disagree": 0}, "on_each_pair's_order": {"agree": 3, "disagree": 0}}, "PBE0-D3(BJ) against ωB97M-V": {"on_each_member's_sign": {"agree": 3, "disagree": 0}, "on_each_pair's_order": {"agree": 3, "disagree": 0}, "mean_difference": -10.7, "mean_absolute_difference_as_percent_of_the_mean_size": 8.7, "mean_absolute_difference_in_changes_between_members_as_percent_of_their_mean_size": 21.6}, "r²SCAN-D4 against ωB97M-V": {"on_each_member's_sign": {"agree": 3, "disagree": 0}, "on_each_pair's_order": {"agree": 3, "disagree": 0}, "mean_difference": -16.8, "mean_absolute_difference_as_percent_of_the_mean_size": 13.6, "mean_absolute_difference_in_changes_between_members_as_percent_of_their_mean_size": 3.8}, "ωB97M(2) against ωB97M-V": {"on_each_member's_sign": {"agree": 3, "disagree": 0}, "on_each_pair's_order": {"agree": 3, "disagree": 0}, "mean_difference": 5.83, "mean_absolute_difference_as_percent_of_the_mean_size": 4.7, "mean_absolute_difference_in_changes_between_members_as_percent_of_their_mean_size": 2.8}, "CCSD(T) against ωB97M-V": {"on_each_member's_sign": {"agree": 3, "disagree": 0}, "on_each_pair's_order": {"agree": 3, "disagree": 0}, "mean_difference": 9.23, "mean_absolute_difference_as_percent_of_the_mean_size": 7.5, "mean_absolute_difference_in_changes_between_members_as_percent_of_their_mean_size": 12.7}}}]}